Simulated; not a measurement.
{"formula": "Y2RhAuIn4", "space_group": "Amm2", "property": "orbital make-up of the electronic states", "method": {"name": "r²SCAN, with Löwdin's projections of the states", "program": "our DFT code", "known_error": "In our tests on 61 crystals, our DFT code and VASP agreed within 0.05 eV on a centre and 1 point on a share nine times in ten, but another choice of orbitals often changes a share by 10 to 60% of itself, and typically moves a centre by 0.1 eV, or by 0.3 for an early metal's d and 0.7 for a metal's p."}, "notes": ["Our DFT code projects the states on free atoms' orbitals, made orthogonal by Löwdin's method, and our own script averages over energy, so counts and shares are approximate.", "A shell's centre is the mean energy of the middle 80% of its filled states, over all its element's atoms, and its marks are the means around their 10% and 90% points. Its count includes its share of the bonds, so a formally empty shell has one too.", "Energies are from the Fermi level, and states are counted down to −12 eV, or −17 for Y 4d, In 5s and In 5p. A shell may have gaps between its marks, so its centre is a mean and needn't be a level. Weight in a distant band can pull a mark far out, and the centre too.", "Densities of states are of both spins, and are converged to about 5%, except beside narrow peaks and in dips. Those at the Fermi level are averaged over about 0.1 eV, so beside a steep edge they take in its tail.", "The rest of the states lies in shells that aren't named, such as most elements' outer s, or in no orbital, as between the atoms. Most metals' empty p shells aren't projected on, so their neighbours' counts and shares take in part of that weight.", "The d shell of Y is wide enough to take in part of the neighbours' states, so its weight in the filled states and at the Fermi level can be too high.", "These states are calculated without spin–orbit coupling, which would split Au 5d and In 5p."], "values": {"filled_shells": {"Y 4d": {"electrons_per_atom": 2.0, "centre_eV": -2.27, "lower_mark_eV": -6.3, "upper_mark_eV": -0.3}, "Rh 4d": {"electrons_per_atom": 8.4, "centre_eV": -2.2, "lower_mark_eV": -3.5, "upper_mark_eV": -1.0}, "Au 5d": {"electrons_per_atom": 9.5, "centre_eV": -5.33, "lower_mark_eV": -6.2, "upper_mark_eV": -4.1}, "In 5s": {"electrons_per_atom": 1.1, "centre_eV": -6.06, "lower_mark_eV": -8.5, "upper_mark_eV": -2.1}, "In 5p": {"electrons_per_atom": 2.3, "centre_eV": -2.94, "lower_mark_eV": -6.8, "upper_mark_eV": -0.5}}, "states_at_the_fermi_level_per_eV_per_atom": 0.38, "mean_states_per_eV_per_atom_in_ranges_from_the_fermi_level": {"−1.5 to 0 eV": 0.57, "−0.3 to 0 eV": 0.49, "0 to 0.3 eV": 0.31, "0 to 1.5 eV": 0.41}, "shares_at_the_fermi_level_percent": {"Y 4d": 42, "In 5p": 34, "Rh 4d": 11, "In 5s": 3, "Au 5d": 2, "the rest": 7}, "states_at_the_fermi_level_per_eV_per_atom_of_its_element": {"Y 4d": 0.64, "Rh 4d": 0.33, "Au 5d": 0.056, "In 5s": 0.026, "In 5p": 0.26}}, "structure": {"cell": {"a": 7.51, "b": 4.47, "c": 10.598}, "sites": [["Y", "2a", 0, 0, 0], ["Y", "2b", 0.5, 0, 0.1476], ["Rh", "2a", 0, 0, 0.2814], ["Au", "2b", 0.5, 0, 0.8602], ["In", "4c", 0.1949, 0, 0.7081], ["In", "4c", 0.2931, 0, 0.4341]], "relaxed_in": "r²SCAN", "starting_structure": "a calculated one from the Open Quantum Materials Database"}, "ground_state": {"method": "r²SCAN", "program": "our DFT code", "energy_above_hull_meV_per_atom": 33, "magnetic_order": "none"}, "notes_on_the_results": {"notes": ["Within 1.5 eV of the Fermi level the density of states, per eV and atom and averaged over about 0.1 eV, is highest (0.71) at −1.10 eV. Within 1.5 eV of the Fermi level it is lowest (0.27) at +0.55 eV."]}, "run_times": {"this_property": ["Our DFT code, r²SCAN single point with density of states (8 atoms, 405 k-points, 2,304-point k-mesh for the density of states): 52 s on 16 vCPUs (AMD EPYC)."]}}